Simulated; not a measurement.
{"film": "amorphous In–Zn oxide (In:Zn = 1:1)", "defect": "one added H", "series": "Added H atoms in amorphous In–Zn oxide (In:Zn = 1:1), from site to site", "method": "Plane-wave PAW DFT in our DFT code, at the one k-point (¼, ¼, ¼) and at the film's own fixed lattice. r²SCAN found the structures, with the middle of a smooth cutoff at 330 eV in the searches and then at 540 eV. HSE06, DD-PBE0 and HISS are single points at those structures, at 510 eV. DD-PBE0 has 1/ε∞ = 0.248 of exact exchange, by the film's calculated ε∞, and HISS is a double range-separated hybrid. An even number of electrons was relaxed without spin, and then tested for a lower magnetic state in r²SCAN, but in the hybrids only at saddles with a narrow gap. \"HSE06, relaxed\" is no single point, but has each structure converged again in HSE06. At each charge DFT relaxed starting structures about the site, and for a full shell that stayed there a learned potential proposed more. The lowest form at the site was taken, which needn't be the lowest in the cell. Where hops were searched, it then settled, step by step, into any lower minimum that it reaches with its electrons kept, either over less than 0.2 eV or, if that minimum is no hop away, by a way no higher than its lowest hop. Values are for the settled form unless they say otherwise. H was searched throughout one sphere, of radius 3.5 Å about an O, so its forms lie at different places. At +1 it's a hydroxyl. At −1 it was searched as H⁻ on metal, and separately as a hydroxyl beside two electrons that metals trap within 4.2 Å of the H, and a level takes the lower of those in each method unless it says otherwise. That second search mostly began by drawing two metals together as the O between them made way. It had no learned potential, hops or settling, so how fast its form arises is unknown, and charge 0 wasn't started from it. A hop moves an O or H by over 1.5 Å to another site, or changes what an H is bonded to. It keeps any trapped electrons at every minimum and saddle on its way, and in r²SCAN has a barrier back of at least 0.15 eV. Its barrier is r²SCAN's highest saddle over the start, with no zero-point energy or correction for images. Where it has several, those within 0.1 eV of that one were tested too, and some lower ones, as where its prefactor is large. Its rate adds the waiting time over any of them that lengthens the wait by a quarter or more in some method. An untested one may still be the slowest. A rate is along that one way, and counts no time in any minimum but the start. A hop's end may fall further. A single hop may be undone, so these aren't the activation energies of diffusion. Climbing-image nudged elastic bands (NEBs) ran towards the likeliest neighbouring minima. A saddle was sought at each hump, and any that converged was relaxed down both sides, until saddles, or NEBs with no hump, joined the two ends, or a few rounds had run. The lowest hops found are given, with each sort of end in turn. Rates are from harmonic transition-state theory with quantum modes and no thermal expansion, times Skodje and Truhlar's tunnelling factor for a parabolic barrier. A prefactor is one saddle's rate divided by exp(−barrier/kT), so it includes the zero-point energy, which the barrier leaves out. Every method's rate has r²SCAN's prefactor, in which any other mode within 15 cm⁻¹ of zero counts as 15. The modes are the whole cell's, at the lower cutoff. Structures and charges are r²SCAN's. In, Ga and Zn count as bonded to O within 2.65, 2.35 and 2.5 Å, and to H within 2.45, 2.2 and 2.25. A bond to O is broken or made if it passes that by 0.15 Å on both sides. Coordinates are in Å from the O, the vacant site, the H or the middle of two H.", "film's_making": "The film is modelled by 7 cubic, periodic and stoichiometric cells of 162 atoms, with no surface and no hydrogen of their own. A learned potential cooled each from a melt, at 10 K/ps from 1,900 to 700 K, at no pressure. 5 more of this film's cells were dropped for beginning to crystallise. r²SCAN relaxed the cells to zero pressure, though a cube keeps a shear stress of about 1 GPa, and aged them: it put a vacancy (neutral, and +2) or a proton at each O, or a hydride beside each metal atom, relaxed, undid that and relaxed again, and kept any form that was over 0.04 eV lower with no O–O or metal–metal bond. A wider search can still find lower ones. A sputtered or ALD film isn't made so, and its structure may differ.", "known_errors": "At 34 sites r²SCAN's search was repeated with twice the effort and another seed. Of their 50 lowest barriers, 37 stayed within 0.05 eV. The rest moved by a median of 24%, and three several-fold, mostly as the defect began in another form. At the full cutoff and with opposite finite differences, 12 hops' r²SCAN prefactors moved by 0.08 of a decade (root mean square; 20%), but the harmonic approximation itself wasn't tested. Converged again in cells eight times as large, in r²SCAN at the lower cutoff, 61 barriers moved by 0.10 eV (root mean square; 12% of their mean), and most where the defect rearranges the film widely. Nine more had saddles whose filled level lay over r²SCAN's conduction edge or within 0.3 eV of it, and at least four of those ionised. Even with their electrons kept at the defect, the nine fell by 25% on average (17% in HSE06 at those structures), and two by over 75%. At the same structures, 31 r²SCAN barriers differed in VASP by 0.05 eV (root mean square; 6%). Against the RPA at the same structures, 36 barriers of defects with H were on average 12% lower in r²SCAN, and 7 to 8% in HSE06 and DD-PBE0, while HISS's scattered by 12%. For 24 of bare vacancies, the root mean square difference was 5% in HSE06 and DD-PBE0, 10% in r²SCAN and 14% in HISS. ", "lab_check": "We found no measurement of single hops in a film, or of H⁻'s, so only H⁺'s long-range diffusion was tested. For H⁺ in crystalline In₂O₃, HSE06's diffusivity at 450 °C was 6 times the measured one, within our bar of 30 times, but its activation energy was 44% (0.21 eV) too high, which misses our bar of 25%. In amorphous InGaZnO₄, HSE06's diffusivity (a geometric mean of eight cells) was off from four measured ones by a factor of 12 (from the logarithms' root mean square), within the bar of 30, being about 12 times too low at 100 °C and 19 times too high at 400. Its activation energy was 54% (0.44 eV) over the slope through those four, which misses the bar of 25%, and the other methods' were 46 to 68% over. The search was widened after the first comparison, in which HSE06 had a factor of 14 and 61%. The four are from one study, by way of a later paper's figure, of films rich in H whose ratio we took to be 1:1:1, and don't lie on one line: deuterium's slope up to 200 °C is 0.89 eV, and H's from 300 °C is 1.29. In crystalline ZnO, where we set no bar as measured slopes disagree, HSE06's diffusivity at 300 °C was about 85 times two measured ones, which traps may lower. Models of films' anneals and transistors' drift that were built on like calculations have missed their tests against measurements.", "cell": {"atoms": "In36 Zn36 O90", "side_Å": 12.79, "film's_density_g/cm³": 6.32}, "site": "cell 5, site 97, an O that was chosen at random, apart from its cell's others", "charges": [{"charge": "+1", "start": {"hydrogen_is": "a hydroxyl", "hydrogen": [{"nearest_O_Å": 0.99, "next_O_Å": 1.7, "between_those_O_Å": 2.67, "nearest_O's_metals": "Zn at 2.13 Å (4 O), In at 2.24 Å (6 O), In at 2.40 Å (5 O)", "Bader_charge_e": 0.59}]}, "search": "16 relaxations at neighbouring places, 24 NEBs and 26 saddles, after pooling with another search in this cell", "hops": [{"hop": "the proton moves to another O", "saddles_on_the_way": 3, "H_moves_Å": [3.12], "film's_change": {"furthest_move": "O by 0.57 Å", "move_over_0.5_Å": "1 O and 1 In", "bonds_broken": "3 In–O", "bonds_made": "1 Zn–O"}, "saddle": {"its_unstable_mode_moves_most": "H", "hydrogen": [{"nearest_O_Å": 1.171, "next_O_Å": 1.31, "between_those_O_Å": 2.46, "nearest_O's_metals": "Zn at 2.00 Å (4 O), In at 2.17 Å (5 O), In at 2.58 Å (5 O)", "Bader_charge_e": 0.59}], "atoms_within_3.5_Å_of_the_moving_H_xyz": "H 0.00 0.00 0.00; O -0.28 1.00 -0.55; O 0.33 -0.90 0.90; Zn 1.70 1.28 -0.56; In -1.31 1.16 1.34; O -2.58 -0.35 0.29; In 1.61 -2.09 -0.54; O 2.11 -0.30 -1.71; O -0.16 -2.15 -1.71; In -1.50 -2.00 1.37; In 0.15 -0.41 -2.86; O 2.56 1.16 1.18; O -1.63 -0.32 2.86; In 0.56 -0.73 3.19; O 0.29 1.54 2.99"}, "end": {"hydrogen_is": "a hydroxyl", "hydrogen": [{"nearest_O_Å": 0.976, "next_O_Å": 2.31, "between_those_O_Å": 2.83, "nearest_O's_metals": "Zn at 2.04 Å (4 O), In at 2.21 Å (6 O), In at 2.35 Å (5 O)", "Bader_charge_e": 0.57}]}, "end_over_the_start_eV": {"r²SCAN": 0.61, "HSE06": 0.46, "DD-PBE0": 0.47, "HISS": 0.31, "HSE06, relaxed": 0.47}, "barrier_eV": {"r²SCAN": 0.87, "HSE06": 0.74, "DD-PBE0": 0.74, "HISS": 0.63, "HSE06, relaxed": 0.7}, "barrier's_range_across_methods": {"eV": 0.24, "percent_of_their_mean": 32}, "repeats": [{"method": "r²SCAN in VASP 6.6.1, with its usual PAW potentials (In_d, Ga_d, Zn, O and H), at 600 eV and at the same k-point and structures. Where a filled level lies within 0.5 eV of the conduction edge, the lower of a singlet and a triplet is taken. A charged cell's PBEsol start warns of BRMIX, as it begins from neutral atoms.", "barrier_eV": 0.92}], "notes": ["It has no rates, as the start or the saddle has another imaginary mode, or the saddle none."]}, {"hop": "the proton moves to another O", "saddles_on_the_way": 2, "at_the_highest": "a rearrangement on the way", "H_moves_Å": [3.15], "film's_change": {"furthest_move": "In by 0.59 Å", "move_over_0.5_Å": "1 In", "bonds_broken": "2 In–O", "bonds_made": "1 In–O and 1 Zn–O"}, "saddle": {"its_unstable_mode_moves_most": "O", "hydrogen": [{"nearest_O_Å": 0.975, "next_O_Å": 2.16, "between_those_O_Å": 2.83, "nearest_O's_metals": "In at 2.24 Å (6 O), In at 2.29 Å (6 O), In at 2.35 Å (6 O)", "Bader_charge_e": 0.57}], "moving_O's_metals": "In at 2.11 Å (5 O), In at 2.13 Å (6 O), In at 2.34 Å (7 O)", "atoms_within_3.5_Å_of_the_moving_O_xyz": "O 0.00 0.00 0.00; In 1.61 -1.36 0.14; In -0.46 2.02 0.50; H 0.86 0.57 1.89; In -1.62 -1.29 1.09; O -2.26 0.92 1.02; Zn -0.95 0.64 -2.45; O -2.12 -1.51 -1.01; O 0.99 1.49 2.19; O 0.31 -2.66 1.09; O 2.94 0.21 0.35; O 1.32 -2.25 -1.77; O 1.40 2.84 -0.49; O -1.64 2.52 -1.19; Zn 1.59 2.10 -2.26", "imaginary_wavenumber_cm⁻¹": 112}, "end": {"hydrogen_is": "a hydroxyl", "hydrogen": [{"nearest_O_Å": 0.972, "next_O_Å": 2.26, "between_those_O_Å": 2.97, "nearest_O's_metals": "In at 2.24 Å (6 O), In at 2.33 Å (6 O), In at 2.41 Å (6 O)", "Bader_charge_e": 0.55}]}, "end_over_the_start_eV": {"r²SCAN": 0.52, "HSE06": 0.48, "DD-PBE0": 0.48, "HISS": 0.44, "HSE06, relaxed": 0.47}, "barrier_eV": {"r²SCAN": 1.14, "HSE06": 1.18, "DD-PBE0": 1.18, "HISS": 1.26, "HSE06, relaxed": 1.17}, "barrier's_range_across_methods": {"eV": 0.13, "percent_of_their_mean": 11}, "zero-point_change_eV": -0.03, "rates": {"100 °C": {"prefactor_THz": 9.9, "log10_of_the_rate_per_second": {"r²SCAN": -2.4, "HSE06": -2.9, "DD-PBE0": -2.9, "HISS": -4.1, "HSE06, relaxed": -2.8}, "range_in_decades": 1.7, "H's_rate_over_D's": 1.0}, "250 °C": {"prefactor_THz": 9.5, "log10_of_the_rate_per_second": {"r²SCAN": 2.0, "HSE06": 1.6, "DD-PBE0": 1.6, "HISS": 0.8, "HSE06, relaxed": 1.7}, "range_in_decades": 1.2, "H's_rate_over_D's": 1.0}, "400 °C": {"prefactor_THz": 9.6, "log10_of_the_rate_per_second": {"r²SCAN": 4.5, "HSE06": 4.2, "DD-PBE0": 4.2, "HISS": 3.5, "HSE06, relaxed": 4.2}, "range_in_decades": 0.9, "H's_rate_over_D's": 1.0}}}, {"hop": "the proton moves to another O", "saddles_on_the_way": 1, "H_moves_Å": [3.2], "film's_change": {"furthest_move": "O by 0.71 Å", "move_over_0.5_Å": "2 O and 1 In", "bonds_broken": "2 In–O", "bonds_made": "1 Zn–O"}, "saddle": {"its_unstable_mode_moves_most": "H", "hydrogen": [{"nearest_O_Å": 0.969, "next_O_Å": 2.06, "between_those_O_Å": 2.78, "nearest_O's_metals": "In at 2.16 Å (6 O), In at 2.31 Å (6 O)", "Bader_charge_e": 0.54}], "atoms_within_3.5_Å_of_the_moving_H_xyz": "H 0.00 0.00 0.00; O -0.96 0.06 0.09; O 1.16 -0.12 -1.71; In 1.00 1.76 -0.74; In -0.83 -2.24 0.18; O 2.20 1.23 1.04; In -2.04 1.43 1.38; O -0.26 -2.21 2.17; O -0.96 -2.17 -2.02; O -0.44 2.23 -2.14; In 2.43 -1.67 -1.16; In -2.42 -0.42 -2.09; O 1.32 -3.08 -0.06; O -0.35 2.50 2.22; O -2.93 -1.64 -0.33", "imaginary_wavenumber_cm⁻¹": 530}, "end": {"hydrogen_is": "a hydroxyl", "hydrogen": [{"nearest_O_Å": 0.974, "next_O_Å": 2.23, "between_those_O_Å": 2.89, "nearest_O's_metals": "In at 2.21 Å (6 O), In at 2.25 Å (6 O), In at 2.36 Å (6 O)", "Bader_charge_e": 0.58}]}, "end_over_the_start_eV": {"r²SCAN": 0.42, "HSE06": 0.35, "DD-PBE0": 0.36, "HISS": 0.3, "HSE06, relaxed": 0.35}, "barrier_eV": {"r²SCAN": 1.21, "HSE06": 1.12, "DD-PBE0": 1.12, "HISS": 1.04, "HSE06, relaxed": 1.11}, "barrier's_range_across_methods": {"eV": 0.17, "percent_of_their_mean": 15}, "zero-point_change_eV": 0.0, "rates": {"100 °C": {"prefactor_THz": 7.5, "log10_of_the_rate_per_second": {"r²SCAN": -3.5, "HSE06": -2.2, "DD-PBE0": -2.3, "HISS": -1.2, "HSE06, relaxed": -2.1}, "range_in_decades": 2.3, "H's_rate_over_D's": 1.5}, "250 °C": {"prefactor_THz": 8.0, "log10_of_the_rate_per_second": {"r²SCAN": 1.2, "HSE06": 2.1, "DD-PBE0": 2.1, "HISS": 2.9, "HSE06, relaxed": 2.2}, "range_in_decades": 1.7, "H's_rate_over_D's": 1.4}, "400 °C": {"prefactor_THz": 8.5, "log10_of_the_rate_per_second": {"r²SCAN": 3.9, "HSE06": 4.6, "DD-PBE0": 4.5, "HISS": 5.1, "HSE06, relaxed": 4.6}, "range_in_decades": 1.3, "H's_rate_over_D's": 1.3}}}, {"hop": "the proton moves to another O", "saddles_on_the_way": 2, "H_moves_Å": [3.58], "film's_change": {"furthest_move": "O by 1.38 Å", "move_over_0.5_Å": "1 O", "bonds_broken": "1 Zn–O", "bonds_made": "1 In–O"}, "saddle": {"its_unstable_mode_moves_most": "H", "hydrogen": [{"nearest_O_Å": 1.173, "next_O_Å": 1.35, "between_those_O_Å": 2.51, "nearest_O's_metals": "Zn at 2.05 Å (4 O), In at 2.15 Å (6 O), In at 2.29 Å (6 O)", "Bader_charge_e": 0.6}], "atoms_within_3.5_Å_of_the_moving_H_xyz": "H 0.00 0.00 0.00; O 0.65 -0.44 0.87; O -0.66 0.34 -1.13; In 0.85 -0.93 -1.94; In 1.13 1.45 1.77; O 0.27 2.54 0.15; O -0.45 -2.32 -1.08; In -0.45 -2.44 1.04; O -2.26 -1.04 1.11; In -2.54 -0.79 -0.97; O 2.07 0.78 -1.83; Zn 2.27 -1.69 1.04; In -1.20 2.46 -1.51; O 2.71 -1.62 -0.83; O -0.65 1.13 3.02; Zn -2.44 0.51 2.29", "imaginary_wavenumber_cm⁻¹": 916}, "end": {"hydrogen_is": "a hydroxyl", "hydrogen": [{"nearest_O_Å": 0.983, "next_O_Å": 2.16, "between_those_O_Å": 3.14, "nearest_O's_metals": "Zn at 2.06 Å (4 O), In at 2.19 Å (6 O), In at 2.33 Å (6 O)", "Bader_charge_e": 0.59}]}, "end_over_the_start_eV": {"r²SCAN": 1.08, "HSE06": 1.11, "DD-PBE0": 1.11, "HISS": 1.15, "HSE06, relaxed": 1.1}, "barrier_eV": {"r²SCAN": 1.23, "HSE06": 1.31, "DD-PBE0": 1.31, "HISS": 1.46, "HSE06, relaxed": 1.33}, "barrier's_range_across_methods": {"eV": 0.23, "percent_of_their_mean": 17}, "zero-point_change_eV": -0.13, "rates": {"100 °C": {"prefactor_THz": 120.0, "log10_of_the_rate_per_second": {"r²SCAN": -2.5, "HSE06": -3.6, "DD-PBE0": -3.6, "HISS": -5.6, "HSE06, relaxed": -3.9}, "range_in_decades": 3.1, "H's_rate_over_D's": 2.9}, "250 °C": {"prefactor_THz": 43.0, "log10_of_the_rate_per_second": {"r²SCAN": 1.8, "HSE06": 1.0, "DD-PBE0": 1.0, "HISS": -0.4, "HSE06, relaxed": 0.8}, "range_in_decades": 2.2, "H's_rate_over_D's": 2.2}, "400 °C": {"prefactor_THz": 25.0, "log10_of_the_rate_per_second": {"r²SCAN": 4.2, "HSE06": 3.6, "DD-PBE0": 3.6, "HISS": 2.5, "HSE06, relaxed": 3.5}, "range_in_decades": 1.7, "H's_rate_over_D's": 1.9}}}]}, {"charge": "−1", "start": {"hydrogen_is": "H on metal", "hydrogen": [{"nearest_O_Å": 2.46, "its_metals": "In at 1.88 Å (4 O), In at 1.98 Å (5 O)", "Bader_charge_e": -0.44}]}, "search": "22 relaxations at neighbouring places, 13 NEBs and 19 saddles", "ionising": "It can give electrons to the conduction band, as it becomes a hydroxyl. In r²SCAN the lowest such way found has its top 0.93 eV over the start. That is only an upper bound, and has no rate, since the band lies well over its true edge at this k-point.", "hops": [{"hop": "H moves among the metals", "saddles_on_the_way": 2, "H_moves_Å": [3.58], "film's_change": {"furthest_move": "O by 0.98 Å", "move_over_0.5_Å": "5 O, 2 Zn and 1 In", "bonds_broken": "3 In–O and 4 Zn–O", "bonds_made": "4 In–O and 4 Zn–O"}, "saddle": {"its_unstable_mode_moves_most": "H", "hydrogen": [{"nearest_O_Å": 2.279, "its_metals": "In at 1.82 Å (4 O), Zn at 2.18 Å (4 O), In at 2.42 Å (4 O)", "Bader_charge_e": -0.44}], "atoms_within_3.5_Å_of_the_moving_H_xyz": "H 0.00 0.00 0.00; In -0.60 0.93 1.44; Zn 0.78 -1.81 0.94; O 0.86 0.79 -1.95; O 1.29 -1.79 -0.93; In -0.70 -0.60 -2.24; O -0.81 -1.12 2.02; Zn 2.30 -0.13 -0.91; O -0.89 2.50 0.05; O -1.97 -1.89 -1.20; O 1.09 1.09 2.73; In 0.91 2.85 -1.18; In -1.95 -2.51 0.97", "imaginary_wavenumber_cm⁻¹": 294}, "end": {"hydrogen_is": "H on metal", "hydrogen": [{"nearest_O_Å": 2.509, "its_metals": "Zn at 1.85 Å (4 O), In at 1.91 Å (4 O), Zn at 2.04 Å (4 O)", "Bader_charge_e": -0.48}]}, "end_over_the_start_eV": {"r²SCAN": 0.12, "HSE06": 0.19, "DD-PBE0": 0.19, "HISS": 0.37, "HSE06, relaxed": 0.2}, "barrier_eV": {"r²SCAN": 0.37, "HSE06": 0.42, "DD-PBE0": 0.42, "HISS": 0.61, "HSE06, relaxed": 0.43}, "barrier's_range_across_methods": {"eV": 0.24, "percent_of_their_mean": 54}, "repeats": [{"method": "r²SCAN in VASP 6.6.1, with its usual PAW potentials (In_d, Ga_d, Zn, O and H), at 600 eV and at the same k-point and structures. Where a filled level lies within 0.5 eV of the conduction edge, the lower of a singlet and a triplet is taken. A charged cell's PBEsol start warns of BRMIX, as it begins from neutral atoms.", "barrier_eV": 0.33}], "zero-point_change_eV": -0.08, "other_saddles_that_slow_it": [{"over_r²SCAN's_highest_eV": {"r²SCAN": -0.11, "HSE06": -0.12, "DD-PBE0": -0.12, "HISS": -0.26}, "imaginary_wavenumber_cm⁻¹": 60, "zero-point_change_eV": -0.04, "prefactor_THz": {"100 °C": 36.0, "250 °C": 31.0, "400 °C": 29.0}}], "rates": {"100 °C": {"prefactor_THz": 130.0, "log10_of_the_rate_per_second": {"r²SCAN": 9.1, "HSE06": 8.4, "DD-PBE0": 8.4, "HISS": 5.8, "HSE06, relaxed": 8.2}, "range_in_decades": 3.3, "H's_rate_over_D's": 1.4}, "250 °C": {"prefactor_THz": 90.0, "log10_of_the_rate_per_second": {"r²SCAN": 10.3, "HSE06": 9.9, "DD-PBE0": 9.8, "HISS": 8.0, "HSE06, relaxed": 9.7}, "range_in_decades": 2.3, "H's_rate_over_D's": 1.3}, "400 °C": {"prefactor_THz": 78.0, "log10_of_the_rate_per_second": {"r²SCAN": 11.0, "HSE06": 10.6, "DD-PBE0": 10.6, "HISS": 9.3, "HSE06, relaxed": 10.5}, "range_in_decades": 1.7, "H's_rate_over_D's": 1.3}}, "notes": ["Its rates, and H's over D's (in r²SCAN), count the other saddle given too, while the barrier and the prefactor beside them are those of r²SCAN's highest alone. A height over it is from single points at both saddles, as the search left them, with spin tested only at a narrow gap. Relaxed HSE06 takes HSE06's."]}, {"hop": "H moves among the metals", "saddles_on_the_way": 1, "H_moves_Å": [3.63], "film's_change": {"furthest_move": "O by 0.53 Å", "move_over_0.5_Å": "1 O", "bonds_broken": "1 Zn–O", "bonds_made": "1 Zn–O"}, "saddle": {"its_unstable_mode_moves_most": "H", "hydrogen": [{"nearest_O_Å": 2.225, "its_metals": "In at 1.78 Å (4 O), Zn at 2.20 Å (4 O)", "Bader_charge_e": -0.35}], "atoms_within_3.5_Å_of_the_moving_H_xyz": "H 0.00 0.00 0.00; In -0.77 0.69 -1.45; Zn 1.12 -0.48 1.83; O 2.18 -0.36 0.28; O -2.16 -0.77 -0.49; O 0.89 2.06 -1.12; In -1.62 -1.09 1.62; O -0.44 0.52 2.46; Zn 2.40 1.56 0.22; O 0.32 -2.34 1.96; O -0.79 -0.44 -3.25", "imaginary_wavenumber_cm⁻¹": 176}, "end": {"hydrogen_is": "H on metal", "hydrogen": [{"nearest_O_Å": 2.369, "its_metals": "Zn at 1.72 Å (4 O), In at 1.86 Å (4 O)", "Bader_charge_e": -0.38}]}, "end_over_the_start_eV": {"r²SCAN": 0.39, "HSE06": 0.42, "DD-PBE0": 0.42, "HISS": 0.42, "HSE06, relaxed": 0.43}, "barrier_eV": {"r²SCAN": 0.91, "HSE06": 0.94, "DD-PBE0": 0.94, "HISS": 0.98, "HSE06, relaxed": 0.95}, "barrier's_range_across_methods": {"eV": 0.07, "percent_of_their_mean": 7}, "zero-point_change_eV": -0.04, "rates": {"100 °C": {"prefactor_THz": 23.0, "log10_of_the_rate_per_second": {"HSE06": 0.7, "DD-PBE0": 0.6, "HISS": 0.2, "HSE06, relaxed": 0.5}, "range_in_decades": 0.5, "H's_rate_over_D's": 1.4}, "250 °C": {"prefactor_THz": 20.0, "log10_of_the_rate_per_second": {"HSE06": 4.3, "DD-PBE0": 4.2, "HISS": 3.9, "HSE06, relaxed": 4.1}, "range_in_decades": 0.4, "H's_rate_over_D's": 1.3}, "400 °C": {"prefactor_THz": 19.0, "log10_of_the_rate_per_second": {"HSE06": 6.3, "DD-PBE0": 6.2, "HISS": 6.0, "HSE06, relaxed": 6.2}, "range_in_decades": 0.3, "H's_rate_over_D's": 1.2}}, "notes": ["At the saddle, in r²SCAN, the highest filled level lies over the conduction edge or within 0.3 eV of it, so in a larger cell the band may take its electrons.", "At the end, in r²SCAN, the highest filled level lies over the conduction edge or within 0.3 eV of it, so in a larger cell the band may take its electrons."]}]}], "note_on_the_runs": "A run of rough relaxations has up to four, with the time of all and the steps of the longest.", "run_times": ["rough r²SCAN relaxations of a search, in our DFT code, 10 runs (163 atoms): 131 to 593 s each on 8 vCPUs (AMD EPYC, Intel Xeon).", "rough r²SCAN bands, with their saddles and descents, in our DFT code, 37 runs (163 atoms): 171 to 2,307 s each on 8 vCPUs (AMD EPYC, Intel Xeon).", "a rough r²SCAN saddle and its descents, in our DFT code, 2 runs (163 atoms): 418 to 571 s each on 4 vCPUs (AMD EPYC 9755, Intel Xeon).", "r²SCAN saddle search and single point, in our DFT code, 7 runs (163 atoms): 195 to 429 s each on 8 vCPUs (AMD EPYC, Intel Xeon).", "single points in HSE06, DD-PBE0, HISS, with the search for lower states, in our DFT code, 2 runs (163 atoms): 37 to 38 s each on one H100.", "HSE06 saddle search and single point, in our DFT code (163 atoms): 39 s on one H100.", "r²SCAN relaxation and single point, in our DFT code, 6 runs (163 atoms): 226 to 325 s each on 8 vCPUs (AMD EPYC, AMD EPYC 9755, Intel Xeon).", "HSE06 relaxation and single point, in our DFT code (163 atoms): 22 s on one H100.", "the whole cell's rough r²SCAN force constants, by finite differences, in our DFT code, 7 runs (163 atoms): 152 to 197 s each on one H200.", "the whole cell's rough r²SCAN force constants, by finite differences, in our DFT code, 2 runs (163 atoms): 164 to 188 s each on one H100.", "single points in HSE06, DD-PBE0, HISS, with the search for lower states, in our DFT code, 10 runs (163 atoms): 36 to 46 s each on one H200.", "HSE06 saddle search and single point, in our DFT code, 5 runs (163 atoms): 25 to 48 s each on one H200.", "HSE06 relaxation and single point, in our DFT code, 5 runs (163 atoms): 19 to 28 s each on one H200.", "single points in r²SCAN, HSE06, DD-PBE0, HISS, with the search for lower states, in our DFT code, 2 runs (163 atoms): 44 to 54 s each on one H100."]}